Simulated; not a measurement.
{"formula": "AgMgAsO4", "space_group": "I-4", "property": "point defect", "of": {"defect": "F on O's site"}, "method": {"name": "r²SCAN supercell at one k-point, searched from several starting structures in PBEsol, corrected for its size, and set against HSE06's band edges", "program": "VASP 6.6.1, with our DFT code for the band edges and the permittivity, and pydefect 0.10.1 for the correction"}, "notes": ["Charges from +1 to −1 were calculated, in a supercell of 56 atoms whose images lie 10.5 Å apart. There, at one mean-value k-point, away from Γ, VASP relaxed twelve defect structures with PBEsol, and then, with r²SCAN, the best at each charge that the defect held. A relaxation stops, often at its first step in the second functional, once it is predicted to gain under 4 meV more in the first or 8 meV in the second, and that gain is counted. One that runs out of steps may have up to 50 meV left. The size correction (after Kumagai and Oba) uses a static permittivity of 5.5 to 7.8 by axis.", "The remaining notes are on the crystal's structure and ground state.", "r²SCAN puts Cu's and Ag's filled d levels too high, so such a compound's gap is typically 0.8 to 1.5 eV too narrow, and can close."], "caution": "Some of these results are doubtful; see the notes after them.", "structure": {"cell": {"a": 5.25, "c": 7.857}, "sites": [["Ag", "2a", 0, 0, 0], ["Mg", "2b", 0, 0, 0.5], ["As", "2c", 0, 0.5, 0.25], ["O", "8g", 0.1494, 0.2806, 0.3713]], "relaxed_in": "r²SCAN", "starting_structure": "a calculated one from the Alexandria database"}, "values": {"host_band_gap_eV": 3.52, "stable_charges": null, "transition_levels": [{"charges": "+1/0", "above_valence_band_eV": null, "below_conduction_band_eV": null}, {"charges": "0/-1", "above_valence_band_eV": null, "below_conduction_band_eV": null}], "formation_energy_with_fermi_level_at_valence_band_top_eV": {"+1": -0.05, "0": null, "-1": 4.28}, "formation_energy_with_fermi_level_in_mid_gap_eV": null, "growth_for_these_energies": {"chemical_potentials_from_elements_at_0_K_eV": {"F": -2.99, "O": -0.94}, "in_equilibrium_with": ["the phases into which the crystal would decompose, in its place", "elemental Ag", "solid AgMg₄(AsO₄)₃ (structure by analogy)", "solid Ag₃AsO₄ (structure by analogy)", "solid MgAs₂O₆ (structure by analogy)", "solid Mg₂(AsO₄)F (structure by analogy)"]}, "unpaired_electrons": {"+1": 0, "0": 1, "-1": 0}}, "ground_state": {"method": "r²SCAN", "program": "our DFT code", "energy_above_hull_meV_per_atom": 55, "magnetic_order": "none"}, "notes_on_the_results": {"notes": ["Aligned by the mean electrostatic potential, HSE06's valence-band top lies 0.94 eV below r²SCAN's, and its conduction-band bottom 0.45 eV above r²SCAN's, whose gap is 2.12 eV with the supercell's settings. Unless it is said below, a deep level stays put while those edges move, so its depth changes by that edge's shift.", "At a charge of +1, it has 1 As at 1.82 Å and 1 Mg at 2.00 Å, where O had 1 As at 1.69 Å and 1 Mg at 1.95 Å. At a charge of −1, it has 1 Mg at 1.82 Å, where O had 1 As at 1.69 Å and 1 Mg at 1.95 Å (of which 1 As is now 3.26 Å away), and lies 0.7 Å off the site, and one As atom has moved 1.1 Å away from the defect's site. At a charge of 0 the defect has the localised electron. 29% of its orbital is on one As, with 41% in all on three O and 14% on one F nearby. The As's 3 bonds to O, of 1.66 Å, lengthen by 0.05 Å, and its bond to F, of 1.82 Å, lengthens by 0.40 Å. At one F, the angle between its two bonds closes from 137° to 118°.", "By these energies the crystal can't form from O₂ at 1000 K and 1 bar (−1.10 eV for O), so, of the growths that its competing phases allow, the one that needs the least of that gas is taken, whether or not it is the best. These energies put the crystal 55 meV per atom above its competing phases of other formulas, so it is taken as level with them, which narrows the chemical potentials' range or fixes them.", "The following capture's numbers are only for information, and aren't settled, since the energy of one of its two charges isn't. At a charge of 0 the defect can capture a hole from the valence-band top, which frees 2.07 eV. The atoms then move, by 5.4 amu^½ Å in mass-weighted distance, and give 1.56 eV to phonons, so the emission peaks at 0.50 eV. Of that relaxation, 0.33 eV is the correction for the cell's size, mostly for the ions' polarisation beyond it. The motion and its forces are only those within the cell. By the forces that set off that motion, the phonons' mean energy is 36 meV, and so the Huang–Rhys factor is 43. That makes the band 0.56 eV wide at half its height in the cold, and 0.72 eV at 300 K. The two states' parabolas cross 0.04 eV up, which is the classical barrier to capture without light. Any error in HSE06's gap passes into these energies.", "At a charge of 0 the electron is loosely trapped. In our tests such ones came out up to 1.1 eV deeper than in HSE06, so that charge's energy and levels aren't settled. That charge may be the lowest in mid-gap, so the energy there isn't settled.", "These numbers aren't settled, and are only for information. The charges that came out stable are +1, 0 and −1. With the Fermi level at the valence-band top, the formation energy came out at 2.02 eV at a charge of 0. A localised carrier's energy is from an orbital of the distorted cell without it, and moves with its band edge from r²SCAN to HSE06. Counted from the valence-band top, the runs put the level (+1/0) at 2.06 eV and the level (0/−1) at 2.26 eV. In mid-gap the formation energy came out at 1.71 eV.", "With the Fermi level less than 0.05 eV above the valence-band top its energy is below zero, so it would form until it had pushed the Fermi level back. No growth is in equilibrium with so unstable a crystal. Its own atoms' chemical potentials are on average 0.06 eV higher than those that are used, and one element's may be many times that, which would shift the formation energies, but not the levels.", "Only the nearest neighbours are listed, so longer bonds may be left out. HSE06 often makes so wide a gap too narrow, by a few tenths of an eV or, in the widest, by over 2 eV, so levels may lie further from one edge or both than is given, and one just inside the true gap may be missed. The edges' error also passes into the formation energies of charged states, and of those with a shallow or localised carrier."], "on_the_method": {"known_error": "Twenty donors' levels were 0.15 eV from measured ones on average, but the seven deeper than 0.1 eV were 0.4 off and the worst 1.4; formation energies were 0.5 eV off for Schottky and Frenkel pairs, nearly all in halides, and a like calculation of neutral oxygen vacancies was 0.8 eV off."}}, "run_times": {"this_property": ["Our DFT code, r²SCAN single point (7 atoms, 72 k-points): 6 s on 4 vCPUs (AMD EPYC).", "Our DFT code, HSE06 single point with band energies (7 atoms, 5×5×5 k-mesh, bands at 1 k-point): 24 s on 16 vCPUs (AMD EPYC).", "Our DFT code, r²SCAN single point with band energies (7 atoms, 6×6×6 k-mesh, bands at 4 k-points): 8 s on 4 vCPUs (AMD EPYC).", "Our DFT code, r²SCAN DFPT Γ-point phonons, permittivity and Born charges with their ground state (7 atoms, 5×5×5 k-mesh, further k-points of its own for the field's response): 15 s on 16 vCPUs (AMD EPYC).", "pydefect, finite-size charge corrections, 14 runs: 1 to 3 s each on 4 vCPUs (AMD EPYC), summing to 28 s.", "Its runs, timed or not, include those on the perfect crystal, and any on an element, but not those behind its hull of competing phases."]}}